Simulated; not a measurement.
{"formula": "EuNiAmSbO6", "space_group": "F-43m", "property": "band gap", "method": {"name": "HSE06, without phonons or spin–orbit coupling", "program": "dft"}, "notes": ["HSE06 exaggerates a metal's splitting of the spins, and can make a half-metal of one that really has no such gap, or no moments.", "The calculation keeps the crystal's symmetry, so it could miss a gap that needs orbitals or charges to order, or atoms to pair.", "The remaining notes are on the crystal's structure and ground state.", "Nearly all the compounds of Am from which the hull is built are copies of like elements' compounds, so a missing competing phase is likelier than usual.", "r²SCAN puts Eu's filled 4f levels too high, which narrows the gap of a compound of divalent Eu or closes it, and its volume can be 5% too small.", "A partly filled 5f shell has several states in r²SCAN, and a calculation can end in one that is up to 0.1 eV per atom above the lowest, with another gap and another ranking of the magnetic orders. In our tests against measurement, r²SCAN bound trivalent americium too weakly, by about 0.8 eV for each Am atom, and tetravalent by 0.4. So it can make americium divalent where it really isn't.", "The ground state's moments on americium are the spins alone, without the orbital moments that spin–orbit coupling brings. In trivalent americium, the usual kind, the orbital moment cancels the spin, so americium may really have no moment.", "r²SCAN puts the filled 5f levels of americium too high and the empty ones too low, which can close a gap, and then makes its magnetic order unreliable.", "r²SCAN+U can choose the wrong magnetic order, or give one to a crystal that really has none."], "caution": "Some of these results are doubtful; see the notes after them.", "structure": {"cell": {"a": 7.91}, "sites": [["Eu", "4a", 0, 0, 0], ["Ni", "4c", 0.25, 0.25, 0.25], ["Am", "4b", 0.5, 0.5, 0.5], ["Sb", "4d", 0.75, 0.75, 0.75], ["O", "24g", 0.5036, 0.25, 0.25]], "relaxed_in": "r²SCAN+U (U = 2.4 eV on Ni)", "starting_structure": "a guess, made by putting other elements into another crystal's structure, with its cell estimated from like compounds, by learned potentials and a fit to DFT's volumes"}, "values": {"band_gap_eV": 0.0, "gap_of_one_spin_eV": 4.0, "sizes_of_the_largest_moments_within_atomic_spheres_μB": {"Eu": 6.76, "Am": 5.94, "Ni": 1.71}}, "ground_state": {"method": "r²SCAN+U", "program": "dft", "energy_above_hull_meV_per_atom": 145, "band_gap_eV": 0.0, "band_gap_with_spin_orbit_eV": 0.0, "magnetic_order": "ferrimagnetic", "kind_of_order_is_decided_in_this_method": false}, "notes_on_the_results": {"notes": ["It is a half-metal in HSE06: the minority spin has a gap of 4.00 eV, with the Fermi level about 1.8 eV above the gap's lower edge.", "In r²SCAN+U it is a half-metal too.", "The remaining notes are on the crystal's structure and ground state.", "The lowest calculated mixture of competing phases rests on the fitted energy of Ni, with which that metal's compounds are usually off by 0.1 eV for each of its atoms, and seldom by over 0.3. Alloys and other metal-rich compounds of Ni are left out in r²SCAN+U, and one of them might lower the mixture.", "The magnetic order is undecided, since the lowest states are too close to rank with confidence.", "A distortion to a lower symmetry strains the crystal by up to 0.3%, which is averaged out in the structure that is given.", "The crystal comes out as a metal with its U, which suits insulators: a U favours moments, and an order of charges or orbitals that would open a gap can be missed.", "Spin–orbit coupling takes the ground state's density of states at the Fermi level from 0.81 to 1.00 per eV per atom. So large a change may come from a sharp peak, and is then unreliable."], "on_the_method": {"known_error": "In our tests HSE06 and r²SCAN disagreed on which magnets are half-metals, as on Co₂MnSi and Co₂FeSi, and we have no test of one spin's gap against measurement."}}, "run_times": {"this_property": ["HSE06 single point with band energies, 3 runs (10 atoms, 5×5×5 k-mesh, bands at 6 k-points, spin-polarised): 6.9 to 41 min each on 16 vCPUs (Intel Xeon), summing to 58 min.", "PBEsol+U single point, 3 runs (10 atoms, 3×3×3 k-mesh, spin-polarised): 10 to 25 s each on 4 vCPUs (Intel Xeon), summing to 46 s.", "PBEsol+U search for the lowest filling of the orbitals (10 atoms, 3×3×3 k-mesh, spin-polarised, light settings): 78 s on 4 vCPUs (Intel Xeon).", "HSE06 single point with band energies, with its SCF unconverged, 2 runs (10 atoms, 5×5×5 k-mesh, bands at 6 k-points, spin-polarised): 38 s to 1.9 min each on 16 vCPUs (Intel Xeon).", "Together these used 16 vCPU-hours."]}}